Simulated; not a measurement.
{"title": "Dissociative adsorption, on bare Ir(111): RuCp₂ dissociates at its bond to Cp", "sort": "dissociative adsorption", "process": "Steps of this sort occur in chemical vapour and atomic layer deposition. These molecules and this surface are one of many combinations that were calculated for comparison, and need not be a working process.", "equation": "RuCp₂ → Ru(C₅H₅)* + C₅H₅*", "notation": "A star marks what is bound to the surface. Cp is cyclopentadienyl.", "surface": "bare Ir(111)", "molecules": ["RuCp₂, bis(cyclopentadienyl)ruthenium"], "series": [{"series": "on several surfaces: RuCp₂ dissociates at its bond to Cp", "what_changes": "the surface", "here": "bare Ir(111)"}, {"series": "on bare Ir(111): M(C₅H₅)₂ dissociates at its bond to Cp", "what_changes": "the central atom M", "here": "Ru"}, {"series": "on bare Ir(111): RuL₂ dissociates at its bond to L", "what_changes": "the ligand L", "here": "Cp"}], "method": {"slab": "The slab was cut from the bulk crystal, with 4 atomic layers. The lowest 2 are held at the bulk's places. The cell has r²SCAN+rVV10's own lattice constants. For this record DFT relaxed all but the 32 held atoms of the slab's 64 (Ir₆₄), in a periodic cell of 10.84 by 10.84 Å at 120° (1.02 nm²) that is 25 Å high.", "dft": "Plane-wave PAW DFT in our DFT code, with a cutoff of 570 eV (around which the plane waves fade out), a 3×3 mesh of k-points shifted from Γ by 0.5 and 0.5 of a step, Gaussian smearing of 0.2 eV and a dipole correction. Each gas is one molecule in a box, at the same cutoff. Structures were converged on r²SCAN+rVV10's own forces, to 0.03 eV/Å unless a doubt says otherwise, by our optimiser, in which a learned potential only chooses the next point. Each energy is then a single point with a search for lower electronic states, magnetic ones included. The values in rev-vdW-DF2 and RPBE are such single points on r²SCAN+rVV10's structures, and not those methods' own minima or saddles. RPBE has no dispersion term, so can put a state that dispersion binds, as it does a large adsorbed molecule, far too high.", "search": "Paths were searched with the potential PET-MAD (PET-MAD-S 1.6, learned from r²SCAN without spin), with D3(BJ) added. From 4 choices of reacting atoms it relaxed 336 poses with the bonds half made, tried to climb from 57 of them to saddles, and drove the bonds from 78 other starts, and found 2 paths, repeats included. The choices were of these sorts: over one Ir atom; with the molecule's Ru brought to an Ir atom bonded to nine Ir, and its C to an Ir atom bonded to nine Ir. A second learned potential made 96 further searches for saddles and relaxed 200 poses of the adsorbed gas. One of the lowest paths was then tried in DFT. A path, or another reaction altogether, may exist.", "warnings": "The optimiser's points go through the program's interface for dynamics, which can warn of a trajectory's energy whenever the search jumps to an unrelated structure. A real change of electronic state at a given structure shows against its single point, and is then listed as a doubt."}, "known_errors": ["This sort of step missed our check against measurements. Against 10 barriers from the gas to the dissociation of H₂, CH₄ and NH₃ on elemental metals, derived from experiments, r²SCAN+rVV10 was off by 0.34 eV on average (55% of their mean size), and too low in 9. Of 24 differences over 0.3 eV between those cases, r²SCAN+rVV10 had the right sign in 24, and was off by 0.26 eV (35%) on average. Most of the references are for a rigid face, where ours relaxes. That of H₂ on Ru is on the way in from the gas, where ours is a later saddle. No precursor was checked.", "In 97 random steps of this kind, searched with one potential, a second search with twice the tries found a path more than 0.1 eV lower, or one with no barrier, in 16, where barriers averaged 0.9 eV. Three slower ones hadn't ended, and neither search can find a mechanism that wasn't among its routes.", "On our structures, mostly of non-metals, VASP's single points repeated 133 of r²SCAN+rVV10's barriers to 0.008 eV on average (1% of their mean size), and 159 reaction energies to 0.012 eV (1%). A finer k-mesh moved such values by under 0.01 eV on average (under 1%), and by 0.17 eV at most.", "Energies are electronic ones, extrapolated to no smearing, with no zero-point, thermal or entropy terms and no spin–orbit coupling. They hold for this slab and coverage, and the slab's size wasn't varied for this case."], "doubts": ["Some of these results are doubtful; see the notes after them."], "reacting_bonds": {"where_the_product's_search_began": "with the molecule's Ru brought to an Ir atom bonded to nine Ir, and its C to an Ir atom bonded to nine Ir", "bonds_to_break": ["Ru65–C76", "Ru65–C77", "Ru65–C78", "Ru65–C79", "Ru65–C80"], "pairs_that_the_search_drew_together": ["Ru65–Ir52", "C76–Ir51"]}, "outcome": "No path for this step was found, so the barrier is unknown. One search ended thus: “The path has a hump, at which no saddle was found.” The product is the lowest that a separate search with the potential found, relaxed by DFT.", "values": [{"quantity": "barrier", "definition": "No path was found.", "eV": null}, {"quantity": "adsorption energy", "definition": "The energy of the adsorbed complex less that of the reactants apart. It's negative where the gas binds, before it reacts. Only places near the reacting sites were searched.", "eV": {"r²SCAN+rVV10": -0.96, "rev-vdW-DF2": -0.7, "RPBE": 0.43}, "agreement": "The slab's 2 methods with dispersion agree on the sign, and span 0.26 eV, or 27% of r²SCAN+rVV10's value. RPBE, without dispersion, has the opposite sign to r²SCAN+rVV10."}, {"quantity": "reaction energy", "definition": "The energy of the surface after the step less that of the reactants apart. It's negative where the step releases energy.", "eV": {"r²SCAN+rVV10": -3.15, "rev-vdW-DF2": -2.62, "RPBE": -0.31}, "agreement": "The slab's 2 methods with dispersion agree on the sign, and span 0.53 eV, or 17% of r²SCAN+rVV10's value. RPBE, without dispersion, has the same sign as r²SCAN+rVV10."}], "states": {"about": "All of these are r²SCAN+rVV10's, unless a key names another method. An atom's number is its place in the cell, and a bonded neighbour is any atom within about 1.3 times the sum of the covalent radii, which at a saddle can be a mere contact. Energies count from the surface before the step, with any arriving gas far away. Stiff vibrations are the harmonic ones above 1300 cm⁻¹, of the atoms around the reacting bonds alone. Where a molecule has no bound empty level, its LUMO is a state of its box. A d band's centre is taken from 10 eV below the Fermi level to 5 eV above. The dipole is the whole cell's, and is positive where its positive end is on top.", "in_order": [{"state": "the surface before the step", "is": "a minimum", "bonded_neighbours_Å": {"Ir51": "9 Ir at 2.68 to 2.71", "Ir52": "9 Ir at 2.68 to 2.71"}, "bader_charges_e": {"Ir51": -0.07, "Ir52": -0.07}, "work_function_eV": 5.63, "d_band_centres_from_the_fermi_level_eV": {"Ir51": -2.39, "Ir52": -2.39}, "dipole_e_Å": 0.01}, {"state": "the arriving gas", "is": "a molecule of RuC₁₀H₁₀", "lengths_Å": {"Ru65–C76": 2.18, "Ru65–C77": 2.18, "Ru65–C78": 2.18, "Ru65–C79": 2.18, "Ru65–C80": 2.18}, "bonded_neighbours_Å": {"Ru65": "10 C at 2.18 to 2.18", "C76": "H81 1.08, C80 1.43, C77 1.43, Ru65 2.18", "C77": "H82 1.08, C78 1.43, C76 1.43, Ru65 2.18", "C78": "H83 1.08, C79 1.43, C77 1.43, Ru65 2.18", "C79": "H84 1.08, C78 1.43, C80 1.43, Ru65 2.18", "C80": "H85 1.08, C76 1.43, C79 1.43, Ru65 2.18"}, "bader_charges_e": {"Ru65": 0.66, "C76": -0.11, "C77": -0.11, "C78": -0.11, "C79": -0.11, "C80": -0.11}, "homo_lumo_gap_eV": {"r²SCAN+rVV10": 4.29}}, {"state": "the adsorbed complex", "is": "a minimum off the path, the lowest that was found with the gas whole and none of the step's bonds parted, which may lie at another site", "energy_eV": -0.96, "lengths_Å": {"Ru65–C76": 2.18, "Ru65–C77": 2.19, "Ru65–C78": 2.19, "Ru65–C79": 2.18, "Ru65–C80": 2.19, "C80–Ir52": 2.96, "C78–Ir53": 3.07}, "bonded_neighbours_Å": {"Ir52": "9 Ir at 2.68 to 2.72", "Ir53": "9 Ir at 2.68 to 2.72", "Ru65": "10 C at 2.18 to 2.19", "C76": "H81 1.08, C77 1.43, C80 1.43, Ru65 2.18", "C77": "H82 1.08, C76 1.43, C78 1.43, Ru65 2.19", "C78": "H83 1.08, C79 1.43, C77 1.43, Ru65 2.19", "C79": "H84 1.08, C78 1.43, C80 1.43, Ru65 2.18", "C80": "H85 1.08, C76 1.43, C79 1.43, Ru65 2.19"}, "bader_charges_e": {"Ir52": -0.03, "Ir53": -0.04, "Ru65": 0.68, "C76": -0.12, "C77": -0.13, "C78": -0.13, "C79": -0.12, "C80": -0.14, "sum over the atoms from the gas": 0.12}, "work_function_eV": 4.46, "dipole_e_Å": 0.67}, {"state": "the surface after the step", "is": "a minimum", "energy_eV": -3.15, "lengths_Å": {"Ru65–C76": 4.27, "Ru65–C77": 5.52, "Ru65–C78": 4.24, "Ru65–C79": 4.82, "Ru65–C80": 4.85, "Ru65–Ir52": 2.49, "C76–Ir51": 2.21}, "stiff_vibrations_per_cm": [1311, 1360, 1388, 3102, 3156, 3167, 3182, 3186], "bonded_neighbours_Å": {"Ir51": "C80 2.18, C76 2.21, 9 Ir at 2.64 to 2.83", "Ir52": "Ru65 2.49, 9 Ir at 2.64 to 2.88", "Ru65": "C67 2.23, C69 2.23, C66 2.23, C70 2.24, C68 2.24, Ir49 2.48, Ir52 2.49, Ir64 2.50", "C76": "H81 1.08, C80 1.43, C77 1.49, Ir51 2.21", "C77": "H82 1.09, C78 1.49, C76 1.49, Ir62 2.11", "C78": "H83 1.08, C79 1.43, C77 1.49, Ir50 2.21", "C79": "H84 1.08, C78 1.43, C80 1.49, Ir50 2.18", "C80": "H85 1.08, C76 1.43, C79 1.49, Ir51 2.18"}, "bader_charges_e": {"Ir51": 0.07, "Ir52": -0.13, "Ru65": 0.49, "C76": -0.09, "C77": -0.08, "C78": -0.1, "C79": -0.09, "C80": -0.09, "sum over the atoms from the gas": 0.14}, "work_function_eV": 3.95, "dipole_e_Å": 0.94, "other_bonds_since_the_reactants": "Ir49–Ru65, Ir50–C78, Ir50–C79, Ir51–C80, Ir62–C77 and Ir64–Ru65 formed"}]}, "structures": {"about": "Positions in Å of the reacting groups and the atoms that hold them, with the vacuum along +z. The slab is periodic in its plane, so two bonded atoms may be printed a cell apart. The minima and saddles are r²SCAN+rVV10's.", "the surface before the step": "Ir49 0.00 6.26 12.57; Ir50 4.07 -0.78 12.57; Ir51 2.71 1.56 12.57; Ir52 1.36 3.91 12.57; Ir62 1.36 -0.78 12.57; Ir64 -1.35 3.91 12.57", "the surface after the step": "Ir49 0.02 6.34 12.61; Ir50 -1.34 8.60 12.76; Ir51 2.71 1.58 12.76; Ir52 1.44 3.89 12.61; Ir62 -4.11 8.59 12.63; Ir64 -1.44 3.86 12.64; Ru65 0.01 4.71 14.49; C66 -1.02 4.88 16.46; C67 -0.09 5.96 16.33; C68 1.22 5.41 16.24; C69 1.10 4.00 16.30; C70 -0.28 3.67 16.44; H71 -2.10 4.97 16.53; H72 -0.33 7.01 16.31; H73 2.13 5.97 16.10; H74 1.92 3.30 16.24; H75 -0.70 2.67 16.49; C76 1.99 0.94 14.74; C77 -3.62 8.86 14.66; C78 -2.25 8.29 14.74; C79 -1.29 9.35 14.80; C80 -2.03 10.64 14.80; H81 1.21 1.60 15.10; H82 -4.40 8.42 15.29; H83 -2.08 7.29 15.10; H84 -0.29 9.26 15.22; H85 -1.60 11.54 15.22"}, "notes_on_the_results": {"doubts": ["Off the path, the search met a minimum at -2.47 eV in r²SCAN+rVV10, in which bonds have already changed (Ru65–C76, Ru65–C77, Ru65–C78 and Ru65–C80 parted). So there may be an easier way, and no value counts from it."]}, "run_times": ["search for the step's paths with the learned potential PET-MAD and D3(BJ), 2 runs (85 atoms): 14,060 to 18,261 s each on 16 vCPUs (AMD EPYC).", "first guesses at the step's saddles with the learned potential PET-MAD and D3(BJ), 2 runs (85 atoms): 286 to 362 s each on 16 vCPUs (AMD EPYC, Intel Xeon).", "searches for saddles and their ends with a learned potential, and not DFT, 5 runs (85 atoms): 15 to 1,124 s each on one shared H100.", "turning groups about their bonds, with no energies: 2 s on 4 vCPUs (AMD EPYC).", "relaxations with a learned potential, and not DFT, 3 runs (85 atoms): 12 to 80 s each on one shared H100.", "checks of the proposed structures with the learned potential PET-MAD and D3(BJ), 3 runs (85 atoms): 18 to 204 s each on 8 vCPUs (AMD EPYC).", "r²SCAN+rVV10 relaxation in our DFT code, with the learned potential PET-MAD choosing the steps, 10 runs (64 to 85 atoms): 95 to 1,369 s each on 16 vCPUs (AMD EPYC, Intel Xeon).", "r²SCAN+rVV10 single point in our DFT code, with a search for lower electronic states, 10 runs (64 to 85 atoms): 545 to 1,140 s each on 16 vCPUs (AMD EPYC).", "r²SCAN+rVV10 relaxation of a molecule in our DFT code, with the learned potential PET-MAD choosing the steps (21 atoms): 27 s on 8 vCPUs (AMD EPYC).", "r²SCAN+rVV10 single point of a molecule in our DFT code, with a search for lower electronic states (21 atoms): 43 s on 8 vCPUs (AMD EPYC).", "r²SCAN+rVV10 search for saddles and their ends in our DFT code, with the learned potential PET-MAD choosing the steps, 2 runs (85 atoms): 13,268 to 17,990 s each on 16 vCPUs (AMD EPYC).", "search for the lowest product with the learned potential PET-MAD and D3(BJ) (85 atoms): 1,078 s on 16 vCPUs (AMD EPYC).", "rev-vdW-DF2 single point of a molecule in our DFT code, with a search for lower electronic states (21 atoms): 36 s on 8 vCPUs (AMD EPYC).", "RPBE single point of a molecule in our DFT code, with a search for lower electronic states (21 atoms): 23 s on 8 vCPUs (AMD EPYC).", "rev-vdW-DF2 single point in our DFT code, with a search for lower electronic states, 4 runs (64 to 85 atoms): 251 to 579 s each on 16 vCPUs (AMD EPYC).", "RPBE single point in our DFT code, with a search for lower electronic states, 4 runs (64 to 85 atoms): 260 to 536 s each on 16 vCPUs (AMD EPYC).", "r²SCAN+rVV10 force constants by finite differences in our DFT code, 4 runs (64 to 85 atoms): 601 to 4,257 s each on 16 vCPUs (AMD EPYC).", "r²SCAN+rVV10 force constants by finite differences in our DFT code (21 atoms): 556 s on 8 vCPUs (Intel Xeon)."]}